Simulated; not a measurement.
{"formula": "AgUNbO6", "space_group": "P-31c", "property": "refractive index and optical absorption", "method": {"name": "r²SCAN by independent particles, moved to HSE06's gap, without excitons, local fields, phonons or spin–orbit coupling", "program": "dft", "known_error": "In our tests on 54 crystals with direct gaps over 1.2 eV, it missed the refractive index measured below the gap by 3% on average, while Abbe numbers were about a quarter too high, and absorption near the edge was often only half the measured."}, "notes": ["The onsets share the error of HSE06's gap. In our three tests on gaps that end in an empty f level, HSE06 without spin–orbit coupling lay 0 to 1.1 eV above the measured optical gap.", "The remaining notes are on the crystal's structure and ground state.", "Where empty 5f levels set the gap, that in r²SCAN can be far narrower than a hybrid functional's, and we haven't tested it against measurement.", "With spin–orbit coupling a gap in r²SCAN is usually too narrow, so it needn't be nearer the real one than the gap without."], "caution": "Some of these results are doubtful; see the notes after them.", "structure": {"cell": {"a": 5.545, "c": 9.662}, "sites": [["Ag", "2b", 0, 0, 0], ["U", "2c", "1/3", "2/3", 0.25], ["Nb", "2d", "2/3", "1/3", 0.25], ["O", "12i", 0.0118, 0.3803, 0.6408]], "relaxed_in": "r²SCAN", "starting_structure": "a calculated one from the Alexandria database"}, "values": {"refractive_index_at_long_wavelengths": 2.26, "electronic_permittivity": 5.12, "refractive_index_at_589_nm": 2.38, "refractive_index_at_589_nm_by_polarisation": {"across c": 2.48, "along c": 2.18}, "birefringence_at_long_wavelengths": 0.262, "birefringence_at_589_nm": 0.299, "abbe_number": 12, "onset_of_direct_absorption_at_1_per_μm_eV": 3.03, "onset_above_band_gap_eV": 0.16, "onset_of_direct_absorption_at_10_per_μm_eV": 3.34, "direct_absorption_at_589_nm_per_μm": 0, "efficiency_of_an_ideal_solar_cell_0.5_μm_thick_by_direct_absorption_percent": 4.2}, "ground_state": {"method": "r²SCAN", "program": "dft", "energy_above_hull_meV_per_atom": 53, "magnetic_order": "none"}, "notes_on_the_results": {"notes": ["Every transition is moved up by 1.52 eV, which makes the least direct gap 2.93 eV, as in HSE06. The band gap in HSE06 is 2.87 eV, and without phonons nothing is absorbed between the two.", "The transition across r²SCAN's least direct gap, at M, is forbidden or nearly so: its Kane energy 2|p|²/m is under 0.01 eV. The first transition at that point whose mean Kane energy is 1 eV or more lies 2.15 eV higher.", "The polarisations' onsets lie close together: their spread, from where one reaches 1 per μm to where all do, is 0.04 eV.", "Up to 10 eV, the mean ε₂, smoothed by 0.1 eV, has peaks of 3.7 at 3.8 eV, 3.3 at 4.6 eV, 6.8 at 5.3 eV and 5.8 at 6.8 eV.", "Sunlight (AM1.5G) offers 2.6 mA/cm² above the band gap of 2.87 eV, of which a film 500 nm thick on a mirror, with no reflection at its front, absorbs 1.8 by direct transitions. With only the radiative loss of a perfect absorber with that gap, a film's efficiency would be 4.2%. That is as uncertain as the absorption near the edge.", "The shift exceeds the gap that it corrects, so the strength of the absorption near the edge is uncertain. With an empty 5f shell, the real absorption can begin far under HSE06's gap. UO₃'s begins about 1 eV under it (Wei et al., Chem. Sci. 16, 6744, 2025), and uranyl salts absorb from 2.5 eV (Skrodzki et al., Sci. Rep. 8, 11629, 2018), though our HSE06 gives UO₂F₂ a gap of 5.0 eV. If p, d or f levels of uranium form a band edge, spin–orbit coupling mixes them, which can brighten a weak or forbidden transition, though not one that parity forbids. r²SCAN misplaces the f levels of uranium, so the transitions from or to them are unreliable.", "Spin–orbit coupling, which is left out, narrows the least direct gap by 0.24 eV, and may move the onsets by as much. The Abbe number would be lower, with the edge so near to blue light."]}, "run_times": {"this_property": ["HSE06 single point with band energies (18 atoms, 75 k-points, bands at 3 k-points): 59 s on 16 vCPUs (AMD EPYC).", "r²SCAN single point with independent-particle optics (18 atoms, 75 k-points, 171 bands, k·p interpolation between the k-points): 34 s on 4 vCPUs (AMD EPYC).", "r²SCAN single point with independent-particle optics (18 atoms, 75 k-points, 1 k-point for the optics, 58 empty bands): 9 s on 4 vCPUs (AMD EPYC).", "Together these used 19 vCPU-minutes."]}}